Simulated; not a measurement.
{"title": "Oxidant's insertion, on α-cristobalite SiO₂(101) with 4.9 single silanols per nm²: first AlMe₂(OiPr) monomer binds at O–H and loses Me as CH₄; and in this step N₂O puts one oxygen into the grafted atom's bond to Me", "sort": "oxidant's insertion", "process": "Steps of this sort occur in a co-reactant's half-cycle of atomic layer deposition. These molecules and this surface are one of many combinations that were calculated for comparison, and need not be a working process.", "equation": "O–AlMe(OiPr)* + N₂O → O–Al(OMe)(OiPr)* + N₂", "notation": "A star marks what is bound to the surface. The atoms before a grafted atom count the surface's hydrogens that its ligands have taken, and it may be bonded to more. Me is methyl and OiPr is isopropoxo.", "surface": "α-cristobalite SiO₂(101) with 4.9 single silanols per nm², carrying the product of O–H* + AlMe₂(OiPr) → O–AlMe(OiPr)* + CH₄. Its Al atom is bonded to one O and one OH of the face's own", "molecules": ["AlMe₂(OiPr), isopropoxodimethylaluminium (DMAI)", "N₂O, nitrous oxide"], "series": [{"series": "on several surfaces: first AlMe₂(OiPr) monomer binds at X–H and loses Me as CH₄; and in this step N₂O puts one oxygen into the grafted atom's bond to Me", "what_changes": "the surface", "here": "α-cristobalite SiO₂(101) with 4.9 single silanols per nm²"}, {"series": "on α-cristobalite SiO₂(101) with 4.9 single silanols per nm²: first a precursor of Al binds at O–H and loses Me as CH₄; and in this step N₂O puts one oxygen into the grafted atom's bond to Me", "what_changes": "the rest of the precursor", "here": "AlMe₂(OiPr) monomer"}, {"series": "on α-cristobalite SiO₂(101) with 4.9 single silanols per nm²: first AlMe₂(OiPr) monomer binds at O–H and loses Me as CH₄; and in this step a molecule puts one oxygen into the grafted atom's bond to Me", "what_changes": "the molecule", "here": "N₂O"}], "method": {"slab": "The slab was cut from the bulk crystal, with two sheets of tetrahedra. Its lowest layers are held at the bulk's places, and their cut bonds are capped with H. Its top was annealed with the learned potential PET-MAD-S 1.6, and r²SCAN+rVV10 then chose among several forms. The cell has r²SCAN+rVV10's own lattice constants. For this record DFT relaxed all but the 40 held atoms of the slab's 127 (AlSi₃₂C₄H₂₅O₆₅), in a periodic cell of 12.86 by 12.86 Å at 99° (1.63 nm²) that is 25 Å high. Any DFT that went into making the slab beforehand, as for its lattice constants, was done in our DFT code, another plane-wave PAW code.", "dft": "Plane-wave PAW DFT in VASP 6.6.1, with a cutoff of 500 eV, the Γ point alone, Gaussian smearing of 0.01 eV and a dipole correction. Each gas is one molecule in a box, at the same cutoff. The PAW datasets are VASP's Al, C_GW_new, H_GW, N_GW_new, O_GW_new and Si, whose projectors are applied in real space on slabs. Structures were converged on r²SCAN+rVV10's own forces, to 0.03 eV/Å unless a doubt says otherwise, by our optimiser, in which a learned potential only chooses the next point. Each energy is then a single point from a fresh start, with its total moment held at a whole number. Where a closed shell on a slab had orbitals that polarise easily, or a narrow gap, a start with opposed moments was tried too, and a triplet if that won, if the gap was narrow or, in r²SCAN+rVV10, if one atom had filled and empty levels close together. A molecule with a small gap was tried at other total moments. Other methods began from r²SCAN+rVV10's moments, and on a slab kept an open shell's total. The lowest state is given, and that search can miss a lower one. The values in HSE06-D3(BJ), rev-vdW-DF2 and RPBE are such single points on r²SCAN+rVV10's structures, and not those methods' own minima or saddles. RPBE has no dispersion term, so can put a state that dispersion binds, as it does a large adsorbed molecule, far too high. Short launches in RPBE start each run, seed its spins, and print the charges of r²SCAN+rVV10's orbitals, which they then hold still. Their energies and forces, of which VASP can warn, aren't used.", "search": "Paths were searched with the potential PET-MAD (PET-MAD-S 1.6, learned from r²SCAN without spin), with D3(BJ) added. From 1 choice of reacting atoms it relaxed 224 poses with the bonds half made, tried to climb from 32 of them to saddles, and drove the bonds from 20 other starts, and found 18 paths, repeats included. A second learned potential made 152 further searches for saddles and relaxed 200 poses of the adsorbed gas. The path that is given began as the second potential's proposal. 7 of the lowest paths were then tried in DFT. The record gives one that runs downhill from the gas if there is one, and otherwise the lowest, preferring those without side reactions. Each saddle has a negative curvature in DFT, and was followed down on both sides. A lower path, or another reaction altogether, may exist. Any barrier between the gas and the path's start wasn't searched for in DFT.", "zero_point_terms": "They are harmonic, from the vibrations of 12 atoms at and around the reacting bonds, with all the others held. Each is for r²SCAN+rVV10's own states, and needn't suit a method whose value is between others. DFT's are from central differences of 0.03 Å, which soften the turning of an X–H, so that a free H₂'s or HF's reads up to about 200i cm⁻¹. "}, "known_errors": ["This sort of step hasn't been checked against measurements. Where 17 of our saddles' energies from the gas were set against experiments, mostly for small molecules on silicon and metals, r²SCAN+rVV10 was off by 0.38 eV on average (70% of their mean size), and too low in 16. On the same structures the error was 0.30 eV (55%) in rev-vdW-DF2, 0.28 eV (51%) in RPBE. These checks, and any counts of repeated searches, are from calculations in our DFT code, another code. On our DFT code's structures for 81 cases, VASP's barriers and energies differed from that code's by a mean 0.016 eV in r²SCAN+rVV10 (1.4% of their mean size), by 0.009 eV or less in HSE06-D3(BJ) and RPBE (under 1%), and by 0.031 eV in rev-vdW-DF2 (3%). In the 38 quickest of 64 cases that were repeated whole, r²SCAN+rVV10's values differed by a median 0.013 eV (1%). But three of those searches ended with another path or site, and had values up to fourfold, or 1.5 eV, apart.", "In 97 random steps of this kind, searched with one potential, a second search with twice the tries found a path more than 0.1 eV lower, or one with no barrier, in 16, where barriers averaged 0.9 eV. Three slower ones hadn't ended, and neither search can find a mechanism that wasn't among its routes.", "In our DFT code, a finer k-mesh moved barriers and reaction energies by under 0.01 eV on average (under 1%), and by 0.17 eV at most.", "Energies are electronic ones, extrapolated to no smearing, with no zero-point, thermal or entropy terms and no spin–orbit coupling. They hold for this slab and coverage, and the slab's size wasn't varied for this case."], "reacting_bonds": {"site_and_mechanism": "with the oxygen entering the bond", "bonds_to_form": ["Al112–O130", "C113–O130"], "bonds_to_break": ["Al112–C113", "O130–N129"]}, "outcome": "One saddle was found on the path.", "values": [{"quantity": "barrier", "definition": "The energy of the saddle less that of the adsorbed complex. The path itself starts 0.06 eV above the latter, and no barrier between those two was calculated.", "eV": {"r²SCAN+rVV10": 1.76, "HSE06-D3(BJ)": 2.07, "rev-vdW-DF2": 1.64, "RPBE": 1.87}, "agreement": "The slab's 3 methods with dispersion span 0.43 eV, or 24% of r²SCAN+rVV10's value.", "zero_point_term_to_add_eV": {"r²SCAN+rVV10": -0.07}}, {"quantity": "saddle's energy from the gas", "definition": "The energy of the saddle less that of the reactants apart. It's negative where the saddle lies below the gas's level.", "eV": {"r²SCAN+rVV10": 1.46, "HSE06-D3(BJ)": 1.79, "rev-vdW-DF2": 1.39, "RPBE": 1.97}, "agreement": "The slab's 3 methods with dispersion agree on the sign, and span 0.40 eV, or 27% of r²SCAN+rVV10's value. RPBE, without dispersion, has the same sign as r²SCAN+rVV10.", "zero_point_term_to_add_eV": {"r²SCAN+rVV10": -0.05}}, {"quantity": "reverse barrier", "definition": "The energy of the saddle less that of the path's end.", "eV": {"r²SCAN+rVV10": 4.71, "HSE06-D3(BJ)": 5.13, "rev-vdW-DF2": 4.45, "RPBE": 4.66}, "agreement": "The slab's 3 methods with dispersion span 0.68 eV, or 14% of r²SCAN+rVV10's value.", "zero_point_term_to_add_eV": {"r²SCAN+rVV10": -0.08}}, {"quantity": "largest rise", "definition": "Each method's own largest rise from one state to a later one, between the reactants and the products, among the states that it calculated. In r²SCAN+rVV10 it's from the adsorbed complex to the saddle.", "eV": {"r²SCAN+rVV10": 1.76, "HSE06-D3(BJ)": 2.07, "rev-vdW-DF2": 1.64, "RPBE": 1.97}, "agreement": "The slab's 3 methods with dispersion span 0.43 eV, or 24% of r²SCAN+rVV10's value.", "zero_point_term_to_add_eV": {"r²SCAN+rVV10": -0.07}}, {"quantity": "adsorption energy", "definition": "The energy of the adsorbed complex less that of the reactants apart. It's negative where the gas binds, before it reacts. Only places near the reacting sites were searched.", "eV": {"r²SCAN+rVV10": -0.3, "HSE06-D3(BJ)": -0.28, "rev-vdW-DF2": -0.25, "RPBE": 0.1}, "agreement": "The slab's 3 methods with dispersion agree on the sign, and span 0.05 eV, or 17% of r²SCAN+rVV10's value. RPBE, without dispersion, has the opposite sign to r²SCAN+rVV10.", "zero_point_term_to_add_eV": {"r²SCAN+rVV10": 0.02}}, {"quantity": "reaction energy", "definition": "The energy of the products apart less that of the reactants apart. It's negative where the step releases energy. The surface after was relaxed from this path's end, and may not be in its lowest form.", "eV": {"r²SCAN+rVV10": -3.11, "HSE06-D3(BJ)": -3.19, "rev-vdW-DF2": -2.92, "RPBE": -2.76}, "agreement": "The slab's 3 methods with dispersion agree on the sign, and span 0.27 eV, or 9% of r²SCAN+rVV10's value. RPBE, without dispersion, has the same sign as r²SCAN+rVV10.", "zero_point_term_to_add_eV": {"r²SCAN+rVV10": 0.02}}, {"quantity": "reaction energy before anything leaves", "definition": "The energy of the path's end less that of the reactants apart.", "eV": {"r²SCAN+rVV10": -3.26, "HSE06-D3(BJ)": -3.34, "rev-vdW-DF2": -3.06, "RPBE": -2.69}, "agreement": "The slab's 3 methods with dispersion agree on the sign, and span 0.28 eV, or 9% of r²SCAN+rVV10's value. RPBE, without dispersion, has the same sign as r²SCAN+rVV10.", "zero_point_term_to_add_eV": {"r²SCAN+rVV10": 0.03}}, {"quantity": "desorption energy of what leaves", "definition": "The energy of the products apart less that of the path's end. It includes the surface's relaxation afterwards, and no barrier to it was searched for.", "eV": {"r²SCAN+rVV10": 0.15, "HSE06-D3(BJ)": 0.15, "rev-vdW-DF2": 0.13, "RPBE": -0.08}, "agreement": "The slab's 3 methods with dispersion agree on the sign, and span 0.02 eV, or 13% of r²SCAN+rVV10's value. RPBE, without dispersion, has the opposite sign to r²SCAN+rVV10.", "zero_point_term_to_add_eV": {"r²SCAN+rVV10": -0.01}}], "rate_constants": {"about": "log₁₀ of rates in s⁻¹ over one saddle at one site, by harmonic transition-state theory. Each takes its method's energies, and r²SCAN+rVV10's quantum vibrations of the atoms that the zero-point terms cover, with those under 50 cm⁻¹ raised to that. The spread is that of the methods with dispersion. It isn't the whole error, since tunnelling, other paths, anharmonic motion and the other atoms' entropy are left out. None is given where a barrier is too low for the theory, or from a molecule that the method binds by under 3kT. They haven't been checked against measurements, and aren't rates of growth or etching.", "tables": [{"of": "From the gas over the saddle. It's for a free site and an ideal gas at 1 Torr, and holds while adsorbed molecules mostly desorb again. None is given where they would mostly fill the site.", "rates": [{"celsius": 100, "log10_per_second": {"r²SCAN+rVV10": -16.9, "HSE06-D3(BJ)": -21.5, "rev-vdW-DF2": -16.1, "RPBE": -24.0}, "spread_in_decades": 5.4}, {"celsius": 200, "log10_per_second": {"r²SCAN+rVV10": -12.8, "HSE06-D3(BJ)": -16.4, "rev-vdW-DF2": -12.2, "RPBE": -18.3}, "spread_in_decades": 4.2}, {"celsius": 300, "log10_per_second": {"r²SCAN+rVV10": -10.1, "HSE06-D3(BJ)": -13.0, "rev-vdW-DF2": -9.5, "RPBE": -14.6}, "spread_in_decades": 3.5}, {"celsius": 400, "log10_per_second": {"r²SCAN+rVV10": -8.1, "HSE06-D3(BJ)": -10.6, "rev-vdW-DF2": -7.7, "RPBE": -12.0}, "spread_in_decades": 2.9}]}, {"of": "From the adsorbed complex over the saddle. The molecule can desorb instead, so this doesn't rank gases by how readily they react.", "rates": [{"celsius": 100, "log10_per_second": {"r²SCAN+rVV10": -10.7, "HSE06-D3(BJ)": -14.9, "rev-vdW-DF2": -9.2, "RPBE": null}, "spread_in_decades": 5.7}, {"celsius": 200, "log10_per_second": {"r²SCAN+rVV10": -5.9, "HSE06-D3(BJ)": -9.1, "rev-vdW-DF2": -4.7, "RPBE": null}, "spread_in_decades": 4.4}, {"celsius": 300, "log10_per_second": {"r²SCAN+rVV10": -2.7, "HSE06-D3(BJ)": -5.4, "rev-vdW-DF2": -1.7, "RPBE": null}, "spread_in_decades": 3.7}, {"celsius": 400, "log10_per_second": {"r²SCAN+rVV10": -0.5, "HSE06-D3(BJ)": -2.8, "rev-vdW-DF2": 0.4, "RPBE": null}, "spread_in_decades": 3.2}]}, {"of": "Backwards from the path's end over the saddle. The molecule can desorb instead, so this doesn't rank gases by how readily they react.", "rates": [{"celsius": 100, "log10_per_second": {"r²SCAN+rVV10": -52.3, "HSE06-D3(BJ)": -57.9, "rev-vdW-DF2": -48.7, "RPBE": null}, "spread_in_decades": 9.2}, {"celsius": 200, "log10_per_second": {"r²SCAN+rVV10": -39.1, "HSE06-D3(BJ)": -43.5, "rev-vdW-DF2": -36.3, "RPBE": null}, "spread_in_decades": 7.2}]}]}, "notes": ["A separate search over sites and conformers found no product of this equation alone that lies more than 0.05 eV below this path's.", "HSE06-D3(BJ)'s exact exchange is on VASP's coarser grid (PRECFOCK = Fast). "], "states": {"about": "All of these are r²SCAN+rVV10's, unless a key names another method. An atom's number is its place in the cell, and a bonded neighbour is any atom within about 1.3 times the sum of the covalent radii, which at a saddle can be a mere contact. Energies count from the surface before the step, with any arriving gas far away. An imaginary wavenumber is from DFT's curvature along a direction that the optimiser's model gave, so its size is roughly a lower limit. Stiff vibrations are the harmonic ones above 1300 cm⁻¹, of the atoms around the reacting bonds alone. A slab's gap and edges are those of the whole thin slab at its k-points, surface states and underside included, so they aren't the material's own. Where a molecule has no bound empty level, its LUMO is a state of its box. The dipole is the whole cell's, and is positive where its positive end is on top. Bader's charges are from VASP's smooth valence density, in basins that critic2 found, and in tests lay up to 0.23 e from those of our DFT code (about 6% of Si's, and 10% of H's). Bader's charges are left out where their basins were doubtful, and on a slab with covalent bonds between like atoms, where their signs can mislead. Hirshfeld's are on another scale, and are usually several times smaller. ", "in_order": [{"state": "the surface before the step", "is": "a minimum", "lengths_Å": {"Al112–C113": 1.94}, "stiff_vibrations_per_cm": [1441, 1446, 3002, 3075, 3083, 3616], "bonded_neighbours_Å": {"Al112": "O98 1.73, O120 1.74, O105 1.98, C113 1.94", "C113": "H114 1.10, H115 1.10, H116 1.10, Al112 1.94"}, "bader_charges_e": {"Al112": 2.42, "C113": -0.66}, "hirshfeld_charges_e": {"Al112": 0.52, "C113": -0.28}, "gap_eV": {"r²SCAN+rVV10": 5.28, "HSE06-D3(BJ)": 6.22}, "band_edges_from_the_vacuum_eV": {"r²SCAN+rVV10": {"highest_filled": -6.75, "lowest_empty": -1.47}, "HSE06-D3(BJ)": {"highest_filled": -7.5, "lowest_empty": -1.28}}, "dipole_e_Å": 0.03}, {"state": "the arriving gas", "is": "a molecule of N₂O", "lengths_Å": {"O130–N129": 1.18}, "stiff_vibrations_per_cm": [1355, 2382], "bonded_neighbours_Å": {"N129": "N128 1.13, O130 1.18", "O130": "N129 1.18"}, "bader_charges_e": {"N129": 0.11, "O130": -0.4}, "hirshfeld_charges_e": {"N129": 0.21, "O130": -0.12}, "homo_lumo_gap_eV": {"r²SCAN+rVV10": 7.38, "HSE06-D3(BJ)": 8.59}}, {"state": "the adsorbed complex", "is": "a minimum off the path, the lowest that was found with the gas whole, which may lie at another site", "energy_eV": -0.3, "lengths_Å": {"O130–N129": 1.18, "N128–H110": 2.15, "N128–O107": 3.03}, "stiff_vibrations_per_cm": [1373, 1440, 1445, 2393, 3005, 3078, 3088, 3640], "bonded_neighbours_Å": {"O107": "H110 0.96, Si83 1.62", "H110": "O107 0.96", "N128": "N129 1.13", "N129": "N128 1.13, O130 1.18", "O130": "N129 1.18"}, "bader_charges_e": {"O107": -1.47, "H110": 0.68, "N128": 0.23, "N129": 0.15, "O130": -0.39, "sum over the atoms from the gas": 0.0}, "hirshfeld_charges_e": {"O107": -0.29, "H110": 0.14, "N128": -0.06, "N129": 0.23, "O130": -0.06}, "gap_eV": {"r²SCAN+rVV10": 5.12, "HSE06-D3(BJ)": 6.23}, "dipole_e_Å": 0.13}, {"state": "the path's start", "is": "a minimum", "energy_eV": -0.25, "lengths_Å": {"Al112–O130": 3.01, "C113–O130": 3.4, "Al112–C113": 1.94, "O130–N129": 1.18}}, {"state": "the saddle", "is": "a saddle", "energy_eV": 1.46, "lengths_Å": {"Al112–O130": 1.87, "C113–O130": 2.2, "Al112–C113": 2.08, "O130–N129": 1.53}, "angles_deg": {"C113–Al112–O130": 68, "N129–O130–Al112": 111, "Al112–C113–O130": 52, "N129–O130–C113": 169}, "imaginary_wavenumber_per_cm": 734, "stiff_vibrations_per_cm": [1402, 1461, 2230, 2992, 3103, 3196, 3623], "bonded_neighbours_Å": {"Al112": "O98 1.73, O120 1.74, O130 1.87, O105 2.10, C113 2.08", "C113": "H114 1.08, H115 1.10, H116 1.10, Al112 2.08", "N129": "N128 1.11, O130 1.53", "O130": "N129 1.53, Al112 1.87"}, "bader_charges_e": {"Al112": 2.46, "C113": -0.46, "N129": 0.01, "O130": -0.62}, "hirshfeld_charges_e": {"Al112": 0.46, "C113": -0.18, "N129": 0.14, "O130": -0.15}, "gap_eV": {"r²SCAN+rVV10": 2.53, "HSE06-D3(BJ)": 3.73}, "dipole_e_Å": 0.15}, {"state": "the path's end", "is": "a minimum", "energy_eV": -3.26, "lengths_Å": {"Al112–O130": 1.7, "C113–O130": 1.41, "Al112–C113": 2.82, "O130–N129": 3.65}, "stiff_vibrations_per_cm": [1478, 1484, 1491, 2475, 2965, 3027, 3048, 3660], "bonded_neighbours_Å": {"Al112": "O130 1.70, O98 1.72, O120 1.72, O105 1.94", "C113": "H115 1.10, H114 1.10, H116 1.10, O130 1.41", "N129": "N128 1.10", "O130": "C113 1.41, Al112 1.70"}, "bader_charges_e": {"Al112": 2.48, "C113": 0.56, "N129": 0.02, "O130": -1.38}, "hirshfeld_charges_e": {"Al112": 0.53, "C113": -0.04, "N129": 0.03, "O130": -0.32}, "gap_eV": {"r²SCAN+rVV10": 4.72, "HSE06-D3(BJ)": 6.0}, "dipole_e_Å": -0.03}, {"state": "the surface after the step", "is": "a minimum", "lengths_Å": {"Al112–O130": 1.7, "C113–O130": 1.41, "Al112–C113": 2.83}, "stiff_vibrations_per_cm": [1478, 1485, 1493, 2965, 3027, 3048, 3663], "bonded_neighbours_Å": {"Al112": "O130 1.70, O98 1.72, O120 1.72, O105 1.94", "C113": "H115 1.10, H114 1.10, H116 1.10, O130 1.41", "O130": "C113 1.41, Al112 1.70"}, "bader_charges_e": {"Al112": 2.48, "C113": 0.59, "O130": -1.39}, "hirshfeld_charges_e": {"Al112": 0.55, "C113": -0.04, "O130": -0.32}, "gap_eV": {"r²SCAN+rVV10": 4.94, "HSE06-D3(BJ)": 5.99}, "band_edges_from_the_vacuum_eV": {"r²SCAN+rVV10": {"highest_filled": -6.47, "lowest_empty": -1.53}, "HSE06-D3(BJ)": {"highest_filled": -7.32, "lowest_empty": -1.33}}, "dipole_e_Å": -0.02}, {"state": "the leaving gas", "is": "a molecule of N₂", "stiff_vibrations_per_cm": [2476], "bonded_neighbours_Å": {"N129": "N128 1.10"}, "hirshfeld_charges_e": {"N129": 0.0}, "homo_lumo_gap_eV": {"r²SCAN+rVV10": 9.08, "HSE06-D3(BJ)": 10.75}}]}, "structures": {"about": "Positions in Å of the reacting groups and the atoms that hold them, with the vacuum along +z. The slab is periodic in its plane, so two bonded atoms may be printed a cell apart. The minima and saddles are r²SCAN+rVV10's.", "the path's start": "O98 1.58 11.28 13.87; O105 4.55 11.48 14.06; Al112 2.82 11.65 15.02; C113 3.19 10.38 16.45; H114 2.32 10.22 17.09; H115 4.01 10.71 17.10; H116 3.47 9.40 16.05; O120 2.81 13.37 15.28; N128 -1.51 11.60 15.22; N129 -0.63 11.87 15.87; O130 0.29 12.15 16.56", "the saddle": "O98 1.63 11.27 13.83; O105 4.54 11.48 14.09; Al112 2.72 11.66 15.12; C113 3.53 10.20 16.36; H114 3.08 9.78 17.26; H115 4.47 10.69 16.62; H116 3.66 9.41 15.61; O120 2.92 13.38 15.26; N128 -0.51 12.38 15.74; N129 0.25 11.96 16.43; O130 1.61 11.27 16.58", "the path's end": "O98 1.61 11.27 13.82; O105 4.57 11.60 14.12; Al112 2.83 11.65 14.97; C113 2.62 9.25 16.45; H114 2.06 9.34 17.39; H115 3.38 8.48 16.57; H116 1.92 8.92 15.66; O120 2.66 13.31 15.42; N128 -0.78 12.56 15.94; N129 -0.20 11.71 16.32; O130 3.23 10.48 16.13"}, "run_times": ["search for the lowest product with the learned potential PET-MAD and D3(BJ), 2 runs (130 to 132 atoms): 479 to 1,055 s each on 16 vCPUs (AMD EPYC, Intel Xeon).", "first guesses at the step's saddles with the learned potential PET-MAD and D3(BJ), 2 runs (130 to 132 atoms): 555 to 594 s each on 16 vCPUs (AMD EPYC).", "relaxations with a learned potential, and not DFT, 3 runs (127 to 130 atoms): 56 to 62 s each on one shared H100.", "checks of the proposed structures with the learned potential PET-MAD and D3(BJ), 3 runs (130 to 132 atoms): 56 to 383 s each on 8 vCPUs (AMD EPYC).", "r²SCAN+rVV10 relaxation in VASP, with the learned potential PET-MAD choosing the steps (112 atoms): 765 s on 16 vCPUs (AMD EPYC).", "r²SCAN+rVV10 single point in VASP, after a rough start in RPBE, 19 runs (112 to 130 atoms): 256 to 1,028 s each on 32 vCPUs (AMD EPYC, Intel Xeon).", "r²SCAN+rVV10 relaxation of a molecule in VASP, with the learned potential PET-MAD choosing the steps, 3 runs (2 to 20 atoms): 78 to 2,907 s each on 8 vCPUs (AMD EPYC, Intel Xeon).", "r²SCAN+rVV10 single point of a molecule in VASP, after a rough start in RPBE, 3 runs (2 to 20 atoms): 70 to 180 s each on 8 vCPUs (AMD EPYC, Intel Xeon).", "r²SCAN+rVV10 relaxation in VASP, with the learned potential PET-MAD choosing the steps, 15 runs (127 to 130 atoms): 308 to 1,883 s each on 32 vCPUs (AMD EPYC, Intel Xeon).", "search for the step's paths with the learned potential PET-MAD and D3(BJ) (130 atoms): 6,580 s on 16 vCPUs (AMD EPYC).", "searches for saddles and their ends with a learned potential, and not DFT, 3 runs (130 atoms): 26 to 163 s each on one shared H100.", "turning groups about their bonds, with no energies: 2 s on 4 vCPUs (Intel Xeon).", "r²SCAN+rVV10 search for saddles and their ends in VASP, with the learned potential PET-MAD choosing the steps (130 atoms): 7,147 s on 32 vCPUs (AMD EPYC).", "rev-vdW-DF2 single point of a molecule in VASP, after a rough start in RPBE, 2 runs (2 to 3 atoms): 33 s each on 8 vCPUs (Intel Xeon).", "RPBE single point of a molecule in VASP, after a rough start in RPBE, 2 runs (2 to 3 atoms): 16 to 21 s each on 8 vCPUs (Intel Xeon).", "HSE06-D3(BJ) single point of a molecule in VASP, after a rough start in RPBE, 2 runs (2 to 3 atoms): 23 to 31 s each on 8 vCPUs (AMD EPYC, Intel Xeon).", "rev-vdW-DF2 single point in VASP, after a rough start in RPBE, 5 runs (127 to 130 atoms): 210 to 946 s each on 16 vCPUs (AMD EPYC, Intel Xeon).", "RPBE single point in VASP, after a rough start in RPBE, 5 runs (127 to 130 atoms): 186 to 460 s each on 16 vCPUs (AMD EPYC, Intel Xeon).", "HSE06-D3(BJ) single point in VASP, after a rough start in RPBE, 5 runs (127 to 130 atoms): 544 to 2,170 s each on 32 vCPUs (AMD EPYC).", "r²SCAN+rVV10 force constants by finite differences in VASP, 5 runs (127 to 130 atoms): 4,010 to 6,583 s each on 32 vCPUs (AMD EPYC).", "r²SCAN+rVV10 force constants by finite differences in VASP, 2 runs (2 to 3 atoms): 332 to 437 s each on 8 vCPUs (AMD EPYC, Intel Xeon)."]}